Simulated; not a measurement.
{"title": "Addition across a double bond, on α-cristobalite SiO₂(101) with 4.9 single silanols per nm²: first Mo(NtBu)₂(NMe₂)₂ binds at O–H and loses NMe₂ as HNMe₂; and in this step H₂O adds across the grafted group's double bond to NtBu", "sort": "addition across a double bond", "process": "Steps of this sort occur in a co-reactant's half-cycle of atomic layer deposition. These molecules and this surface are one of many combinations that were calculated for comparison, and need not be a working process.", "equation": "O–Mo(NtBu)₂(NMe₂)* + H₂O → O–Mo(NtBu)(NHtBu)(NMe₂)(OH)*", "notation": "A star marks what is bound to the surface. The atoms before a grafted atom count the surface's hydrogens that its ligands have taken, and it may be bonded to more. NtBu is tert-butylimido and NMe₂ is dimethylamido.", "surface": "α-cristobalite SiO₂(101) with 4.9 single silanols per nm², carrying the product of O–H* + Mo(NtBu)₂(NMe₂)₂ → O–Mo(NtBu)₂(NMe₂)* + HNMe₂. Its Mo atom is bonded to one O of the face's own", "molecules": ["Mo(NtBu)₂(NMe₂)₂, bis(tert-butylimido)bis(dimethylamido)molybdenum", "H₂O, water"], "series": [{"series": "on α-cristobalite SiO₂(101) with 4.9 single silanols per nm²: first M(NtBu)₂(NMe₂)₂ binds at O–H and loses NMe₂ as HNMe₂; and in this step H₂O adds across the grafted group's double bond to NtBu", "what_changes": "the central atom M", "here": "Mo"}], "method": {"slab": "The slab was cut from the bulk crystal, with two sheets of tetrahedra. Its lowest layers are held at the bulk's places, and their cut bonds are capped with H. Its top was annealed with the learned potential PET-MAD-S 1.6, and r²SCAN+rVV10 then chose among several forms. The cell has r²SCAN+rVV10's own lattice constants. For this record DFT relaxed all but the 40 held atoms of the slab's 149 (MoSi₃₂C₁₀H₃₉N₃O₆₄), in a periodic cell of 12.86 by 12.86 Å at 99° (1.63 nm²) that is 27.5 Å high.", "dft": "Plane-wave PAW DFT in our DFT code, with a cutoff of 540 eV (around which the plane waves fade out), the Γ point alone, Gaussian smearing of 0.01 eV and a dipole correction. Each gas is one molecule in a box, at the same cutoff. Structures were converged on r²SCAN+rVV10's own forces, to 0.03 eV/Å unless a doubt says otherwise, by our optimiser, in which a learned potential only chooses the next point. Each energy is then a single point with a search for lower electronic states, magnetic ones included. The values in HSE06-D3(BJ), rev-vdW-DF2, RPBE and ωB97M-V are such single points on r²SCAN+rVV10's structures, and not those methods' own minima or saddles. RPBE has no dispersion term, so can put a state that dispersion binds, as it does a large adsorbed molecule, far too high.", "search": "Paths were searched with the potential PET-MAD (PET-MAD-S 1.6, learned from r²SCAN without spin), with D3(BJ) added. From 6 choices of reacting atoms it relaxed 218 poses with the bonds half made, tried to climb from 32 of them to saddles, and drove the bonds from 20 other starts, and found 38 paths, repeats included. The choices were of these sorts: at the grafted Mo, with the molecule's hydrogen going straight to the NtBu; at the grafted Mo, with the molecule's proton passed on by an OH bonded to one Si. A second learned potential made 151 further searches for saddles and relaxed 200 poses of the adsorbed gas. 8 of the lowest paths were then tried in DFT. The record gives one that runs downhill from the gas if there is one, and otherwise the lowest, preferring those without side reactions. Each saddle has a negative curvature in DFT, and was followed down on both sides. A lower path, or another reaction altogether, may exist. Any barrier between the gas and the path's start wasn't searched for in DFT.", "zero_point_terms": "They are harmonic, from the vibrations of 12 atoms at and around the reacting bonds, with all the others held. Each is for r²SCAN+rVV10's own states, and needn't suit a method whose value is between others.", "warnings": "The optimiser's points go through the program's interface for dynamics, which can warn of a trajectory's energy whenever the search jumps to an unrelated structure. A real change of electronic state at a given structure shows against its single point, and is then listed as a doubt."}, "known_errors": ["This sort of step hasn't been checked against measurements. Where 17 of our saddles' energies from the gas were set against experiments, mostly for small molecules on silicon and metals, r²SCAN+rVV10 was off by 0.38 eV on average (70% of their mean size), and too low in 16. On the same structures the error was 0.30 eV (55%) in rev-vdW-DF2, 0.28 eV (51%) in RPBE.", "In 97 random steps of this kind, searched with one potential, a second search with twice the tries found a path more than 0.1 eV lower, or one with no barrier, in 16, where barriers averaged 0.9 eV. Three slower ones hadn't ended, and neither search can find a mechanism that wasn't among its routes.", "On our structures, mostly of non-metals, VASP's single points repeated 133 of r²SCAN+rVV10's barriers to 0.008 eV on average (1% of their mean size), and 159 reaction energies to 0.012 eV (1%). A finer k-mesh moved such values by under 0.01 eV on average (under 1%), and by 0.17 eV at most.", "Energies are electronic ones, extrapolated to no smearing, with no zero-point, thermal or entropy terms and no spin–orbit coupling. They hold for this slab and coverage, and the slab's size wasn't varied for this case."], "reacting_bonds": {"site_and_mechanism": "at the grafted Mo, with the molecule's proton passed on by an OH bonded to one Si", "bonds_to_form": ["Mo112–O150", "H151–O105", "H109–N117"], "bonds_to_break": ["O150–H151", "O105–H109"]}, "outcome": "Two saddles were found on the path.", "values": [{"quantity": "barrier", "definition": "The energy of saddle 1 less that of the adsorbed complex. It's the path's largest rise from a minimum to a later saddle. The path itself starts 0.22 eV above the latter, and no barrier between those two was calculated.", "eV": {"r²SCAN+rVV10": 0.49, "HSE06-D3(BJ)": 0.73, "rev-vdW-DF2": 0.54, "RPBE": 0.82, "ωB97M-V": 0.67}, "agreement": "The slab's 4 methods with dispersion span 0.24 eV, or 49% of r²SCAN+rVV10's value.", "zero_point_term_to_add_eV": {"r²SCAN+rVV10": -0.11}}, {"quantity": "saddle's energy from the gas", "definition": "The energy of saddle 1 less that of the reactants apart. It's negative where the saddle lies below the gas's level.", "eV": {"r²SCAN+rVV10": -0.27, "HSE06-D3(BJ)": 0.01, "rev-vdW-DF2": -0.15, "RPBE": 0.58, "ωB97M-V": 0.01}, "agreement": "The slab's 4 methods with dispersion lie on both sides of zero, and span 0.28 eV, or 104% of r²SCAN+rVV10's value. RPBE, without dispersion, has the opposite sign to r²SCAN+rVV10.", "zero_point_term_to_add_eV": {"r²SCAN+rVV10": 0.01}}, {"quantity": "reverse barrier", "definition": "The energy of saddle 1 less that of the path's end. It's the largest such rise on the way back from the path's end.", "eV": {"r²SCAN+rVV10": 0.34, "HSE06-D3(BJ)": 0.38, "rev-vdW-DF2": 0.35, "RPBE": 0.5, "ωB97M-V": 0.48}, "agreement": "The slab's 4 methods with dispersion span 0.14 eV, or 41% of r²SCAN+rVV10's value.", "zero_point_term_to_add_eV": {"r²SCAN+rVV10": -0.11}}, {"quantity": "adsorption energy", "definition": "The energy of the adsorbed complex less that of the reactants apart. It's negative where the gas binds, before it reacts. Only places near the reacting sites were searched.", "eV": {"r²SCAN+rVV10": -0.76, "HSE06-D3(BJ)": -0.72, "rev-vdW-DF2": -0.69, "RPBE": -0.24, "ωB97M-V": -0.67}, "agreement": "The slab's 4 methods with dispersion agree on the sign, and span 0.09 eV, or 12% of r²SCAN+rVV10's value. RPBE, without dispersion, has the same sign as r²SCAN+rVV10.", "zero_point_term_to_add_eV": {"r²SCAN+rVV10": 0.12}}, {"quantity": "reaction energy", "definition": "The energy of the path's end less that of the reactants apart. It's negative where the step releases energy. The product is the minimum in which this path ends, and may not be the lowest.", "eV": {"r²SCAN+rVV10": -0.61, "HSE06-D3(BJ)": -0.37, "rev-vdW-DF2": -0.5, "RPBE": 0.09, "ωB97M-V": -0.48}, "agreement": "The slab's 4 methods with dispersion agree on the sign, and span 0.24 eV, or 39% of r²SCAN+rVV10's value. RPBE, without dispersion, has the opposite sign to r²SCAN+rVV10.", "zero_point_term_to_add_eV": {"r²SCAN+rVV10": 0.13}}, {"quantity": "reaction energy to the lowest product found", "definition": "The same equation's energy, to the lowest product of a separate search over sites and conformers, which a learned potential proposed and DFT relaxed. No path to that product was calculated. This case's series take this value. Its route or site, before it relaxed: at the grafted Mo, with the molecule's proton passed on by an OH bonded to one Si. In it O105 is bonded to H151 and Si82; H109 is bonded to N117; Mo112 is bonded to N131, N117, N142, O98 and O150; N117 is bonded to H109, C114 and Mo112; O150 is bonded to H152 and Mo112; H151 is bonded to O105.", "eV": {"r²SCAN+rVV10": -0.78, "HSE06-D3(BJ)": -0.55, "rev-vdW-DF2": -0.62, "RPBE": 0.08, "ωB97M-V": -0.64}, "agreement": "The slab's 4 methods with dispersion agree on the sign, and span 0.23 eV, or 29% of r²SCAN+rVV10's value. RPBE, without dispersion, has the opposite sign to r²SCAN+rVV10."}], "rate_constants": {"about": "log₁₀ of rates in s⁻¹ over one saddle at one site, by harmonic transition-state theory. Each takes its method's energies, and r²SCAN+rVV10's quantum vibrations of the atoms that the zero-point terms cover, with those under 50 cm⁻¹ raised to that. The spread is that of the methods with dispersion. It isn't the whole error, since tunnelling, other paths, anharmonic motion and the other atoms' entropy are left out. None is given where a barrier is too low for the theory, or from a molecule that the method binds by under 3kT. They haven't been checked against measurements, and aren't rates of growth or etching.", "tables": [{"of": "From the gas over saddle 1. It's for a free site and an ideal gas at 1 Torr, and holds while adsorbed molecules mostly desorb again. None is given where they would mostly fill the site.", "rates": [{"celsius": 100, "log10_per_second": {"r²SCAN+rVV10": null, "HSE06-D3(BJ)": 1.8, "rev-vdW-DF2": 4.0, "RPBE": -5.9, "ωB97M-V": 1.9}}, {"celsius": 200, "log10_per_second": {"r²SCAN+rVV10": 4.8, "HSE06-D3(BJ)": 1.8, "rev-vdW-DF2": 3.5, "RPBE": -4.3, "ωB97M-V": 1.8}, "spread_in_decades": 3.0}, {"celsius": 300, "log10_per_second": {"r²SCAN+rVV10": 4.3, "HSE06-D3(BJ)": 1.8, "rev-vdW-DF2": 3.2, "RPBE": -3.3, "ωB97M-V": 1.8}, "spread_in_decades": 2.5}, {"celsius": 400, "log10_per_second": {"r²SCAN+rVV10": 3.9, "HSE06-D3(BJ)": 1.8, "rev-vdW-DF2": 3.0, "RPBE": -2.5, "ωB97M-V": 1.8}, "spread_in_decades": 2.1}]}, {"of": "From the adsorbed complex over saddle 1. The molecule can desorb instead, so this doesn't rank gases by how readily they react.", "rates": [{"celsius": 100, "log10_per_second": {"r²SCAN+rVV10": 7.3, "HSE06-D3(BJ)": 4.1, "rev-vdW-DF2": 6.6, "RPBE": 2.8, "ωB97M-V": 4.9}, "spread_in_decades": 3.2}, {"celsius": 200, "log10_per_second": {"r²SCAN+rVV10": 8.4, "HSE06-D3(BJ)": 5.9, "rev-vdW-DF2": 7.9, "RPBE": null, "ωB97M-V": 6.5}, "spread_in_decades": 2.5}, {"celsius": 300, "log10_per_second": {"r²SCAN+rVV10": 9.1, "HSE06-D3(BJ)": 7.0, "rev-vdW-DF2": 8.7, "RPBE": null, "ωB97M-V": 7.5}, "spread_in_decades": 2.1}, {"celsius": 400, "log10_per_second": {"r²SCAN+rVV10": 9.6, "HSE06-D3(BJ)": 7.9, "rev-vdW-DF2": 9.3, "RPBE": null, "ωB97M-V": 8.3}, "spread_in_decades": 1.7}]}, {"of": "Backwards from the path's end over saddle 1.", "rates": [{"celsius": 100, "log10_per_second": {"r²SCAN+rVV10": 9.7, "HSE06-D3(BJ)": 9.2, "rev-vdW-DF2": 9.6, "RPBE": 7.6, "ωB97M-V": 7.8}, "spread_in_decades": 1.9}, {"celsius": 200, "log10_per_second": {"r²SCAN+rVV10": 10.4, "HSE06-D3(BJ)": 10.0, "rev-vdW-DF2": 10.3, "RPBE": 8.7, "ωB97M-V": 8.9}, "spread_in_decades": 1.5}, {"celsius": 300, "log10_per_second": {"r²SCAN+rVV10": 10.9, "HSE06-D3(BJ)": 10.5, "rev-vdW-DF2": 10.8, "RPBE": 9.5, "ωB97M-V": 9.6}, "spread_in_decades": 1.3}, {"celsius": 400, "log10_per_second": {"r²SCAN+rVV10": 11.2, "HSE06-D3(BJ)": 10.9, "rev-vdW-DF2": 11.1, "RPBE": 10.0, "ωB97M-V": 10.1}, "spread_in_decades": 1.1}]}]}, "states": {"about": "All of these are r²SCAN+rVV10's, unless a key names another method. An atom's number is its place in the cell, and a bonded neighbour is any atom within about 1.3 times the sum of the covalent radii, which at a saddle can be a mere contact. Energies count from the surface before the step, with any arriving gas far away. An imaginary wavenumber is from DFT's curvature along a direction that the optimiser's model gave, so its size is a lower limit. Stiff vibrations are the harmonic ones above 1300 cm⁻¹, of the atoms around the reacting bonds alone. A slab's gap and edges are those of the whole thin slab at its k-points, surface states and underside included, so they aren't the material's own. Where a molecule has no bound empty level, its LUMO is a state of its box. The dipole is the whole cell's, and is positive where its positive end is on top.", "in_order": [{"state": "the surface before the step", "is": "a minimum", "lengths_Å": {"H109–N117": 1.78, "O105–H109": 0.99}, "stiff_vibrations_per_cm": [3082], "bonded_neighbours_Å": {"O105": "H109 0.99, Si82 1.62", "H109": "O105 0.99", "Mo112": "N131 1.74, N117 1.78, N142 1.94, O98 1.92", "N117": "C114 1.45, Mo112 1.78"}, "bader_charges_e": {"O105": -1.51, "H109": 0.63, "Mo112": 2.35, "N117": -1.14}, "gap_eV": {"r²SCAN+rVV10": 3.62, "HSE06-D3(BJ)": 4.5}, "band_edges_from_the_vacuum_eV": {"r²SCAN+rVV10": {"highest_filled": -5.55, "lowest_empty": -1.92}, "HSE06-D3(BJ)": {"highest_filled": -6.11, "lowest_empty": -1.61}}, "dipole_e_Å": 0.54}, {"state": "the arriving gas", "is": "a molecule of H₂O", "lengths_Å": {"O150–H151": 0.96}, "stiff_vibrations_per_cm": [1642, 3811, 3913], "bonded_neighbours_Å": {"O150": "H151 0.96, H152 0.96", "H151": "O150 0.96"}, "bader_charges_e": {"O150": -1.13, "H151": 0.57}, "homo_lumo_gap_eV": {"r²SCAN+rVV10": 7.22, "HSE06-D3(BJ)": 7.97}}, {"state": "the adsorbed complex", "is": "a minimum off the path, the lowest that was found with the gas whole, which may lie at another site", "energy_eV": -0.76, "lengths_Å": {"O150–H151": 0.97, "O150–H111": 1.62, "H152–O100": 1.82}, "stiff_vibrations_per_cm": [1686, 3091, 3566, 3639], "bonded_neighbours_Å": {"O100": "H103 0.98, Si76 1.64", "H111": "O107 1.00", "O150": "H151 0.97, H152 0.97", "H151": "O150 0.97", "H152": "O150 0.97"}, "bader_charges_e": {"O100": -1.46, "H111": 0.66, "O150": -1.23, "H151": 0.62, "H152": 0.62, "sum over the atoms from the gas": 0.01}, "gap_eV": {"r²SCAN+rVV10": 3.64, "HSE06-D3(BJ)": 4.54}, "dipole_e_Å": 0.55}, {"state": "the path's start", "is": "a minimum", "energy_eV": -0.54, "lengths_Å": {"Mo112–O150": 2.42, "H151–O105": 1.86, "H109–N117": 1.86, "O150–H151": 0.97, "O105–H109": 0.98}}, {"state": "saddle 1", "is": "a saddle", "energy_eV": -0.27, "lengths_Å": {"Mo112–O150": 2.32, "H151–O105": 1.69, "H109–N117": 1.22, "O150–H151": 0.99, "O105–H109": 1.28}, "angles_deg": {"H151–O150–Mo112": 103, "O150–H151–O105": 151, "H109–O105–H151": 82, "O105–H109–N117": 166}, "imaginary_wavenumber_per_cm": 625, "stiff_vibrations_per_cm": [1441, 1654, 3203, 3603], "bonded_neighbours_Å": {"O105": "Si82 1.58", "H109": "N117 1.22", "Mo112": "N131 1.72, N117 1.87, N142 1.95, O98 1.93, O150 2.32", "N117": "H109 1.22, C114 1.47, Mo112 1.87", "O150": "H152 0.97, H151 0.99, Mo112 2.32", "H151": "O150 0.99"}, "bader_charges_e": {"O105": -1.54, "H109": 0.56, "Mo112": 2.43, "N117": -1.21, "O150": -1.24, "H151": 0.64, "sum over the atoms from the gas": 0.02}, "gap_eV": {"r²SCAN+rVV10": 2.53, "HSE06-D3(BJ)": 3.37}, "dipole_e_Å": 0.65}, {"state": "intermediate 1", "is": "a minimum", "energy_eV": -0.47, "lengths_Å": {"Mo112–O150": 2.23, "H151–O105": 1.53, "H109–N117": 1.03, "O150–H151": 1.03, "O105–H109": 1.91}}, {"state": "saddle 2", "is": "a saddle", "energy_eV": -0.45, "lengths_Å": {"Mo112–O150": 2.15, "H151–O105": 1.27, "H109–N117": 1.02, "O150–H151": 1.15, "O105–H109": 2.14}, "angles_deg": {"H151–O150–Mo112": 102, "O150–H151–O105": 168, "H109–O105–H151": 69, "O105–H109–N117": 141}, "imaginary_wavenumber_per_cm": 199, "stiff_vibrations_per_cm": [1380, 1661, 3385, 3731], "bonded_neighbours_Å": {"O105": "Si82 1.59", "H109": "N117 1.02", "Mo112": "N131 1.70, N117 1.95, N142 1.96, O98 1.94, O150 2.15", "N117": "H109 1.02, C114 1.47, Mo112 1.95", "O150": "H152 0.97, H151 1.15, Mo112 2.15", "H151": "O150 1.15"}, "bader_charges_e": {"O105": -1.56, "H109": 0.41, "Mo112": 2.47, "N117": -1.15, "O150": -1.22, "H151": 0.64, "sum over the atoms from the gas": 0.02}, "gap_eV": {"r²SCAN+rVV10": 2.53, "HSE06-D3(BJ)": 3.37}, "dipole_e_Å": 0.71}, {"state": "the path's end", "is": "a minimum", "energy_eV": -0.61, "lengths_Å": {"Mo112–O150": 2.04, "H151–O105": 1.01, "H109–N117": 1.02, "O150–H151": 1.6, "O105–H109": 3.26}, "stiff_vibrations_per_cm": [1376, 2852, 3495, 3748], "bonded_neighbours_Å": {"O105": "H151 1.01, Si82 1.61", "H109": "N117 1.02", "Mo112": "N131 1.71, N142 1.94, N117 1.98, O98 1.98, O150 2.04", "N117": "H109 1.02, C114 1.47, Mo112 1.98", "O150": "H152 0.97, Mo112 2.04", "H151": "O105 1.01"}, "bader_charges_e": {"O105": -1.52, "H109": 0.38, "Mo112": 2.49, "N117": -1.16, "O150": -1.2, "H151": 0.66, "sum over the atoms from the gas": 0.05}, "gap_eV": {"r²SCAN+rVV10": 2.46, "HSE06-D3(BJ)": 3.33}, "dipole_e_Å": 0.54}]}, "structures": {"about": "Positions in Å of the reacting groups and the atoms that hold them, with the vacuum along +z. The slab is periodic in its plane, so two bonded atoms may be printed a cell apart. The minima and saddles are r²SCAN+rVV10's.", "the path's start": "Si82 3.42 2.79 12.80; O98 3.29 -1.44 13.84; O105 3.37 2.22 14.31; H109 2.64 1.68 14.69; Mo112 2.53 -1.01 15.61; C114 1.66 1.52 17.13; N117 1.83 0.62 15.98; N131 3.23 -1.76 17.00; N142 0.87 -2.02 15.38; O150 4.66 0.14 15.55; H151 4.53 0.95 15.03; H152 5.33 -0.38 15.07", "saddle 1": "Si82 3.40 2.75 12.86; O98 3.29 -1.50 13.88; O105 3.29 2.09 14.29; H109 2.52 1.46 15.09; Mo112 2.65 -0.94 15.62; C114 1.87 1.64 17.18; N117 2.03 0.79 15.99; N131 3.36 -1.76 16.94; N142 0.91 -1.81 15.57; O150 4.66 0.20 15.45; H151 4.42 1.00 14.90; H152 5.34 -0.30 14.97", "saddle 2": "Si82 3.33 2.75 12.84; O98 3.21 -1.45 13.86; O105 3.00 2.05 14.23; H109 2.34 1.41 16.16; Mo112 2.80 -1.00 15.70; C114 2.07 0.86 18.13; N117 2.20 0.55 16.71; N131 3.66 -2.10 16.67; N142 1.05 -1.86 15.75; O150 4.39 0.39 15.29; H151 3.83 1.23 14.74; H152 5.04 0.01 14.69", "the path's end": "Si82 3.34 2.76 12.81; O98 3.28 -1.46 13.88; O105 2.94 2.13 14.23; H109 3.25 0.83 17.21; Mo112 3.05 -1.28 15.84; C114 2.38 -0.19 18.76; N117 2.71 -0.02 17.34; N131 3.83 -2.66 16.48; N142 1.23 -1.94 15.85; O150 4.31 0.27 15.45; H151 3.52 1.45 14.70; H152 4.93 0.00 14.76"}, "run_times": ["search for the lowest product with the learned potential PET-MAD and D3(BJ), 2 runs (152 to 159 atoms): 836 to 1,005 s each on 16 vCPUs (AMD EPYC).", "first guesses at the step's saddles with the learned potential PET-MAD and D3(BJ), 2 runs (152 to 159 atoms): 461 to 811 s each on 16 vCPUs (AMD EPYC, Intel Xeon).", "relaxations with a learned potential, and not DFT, 3 runs (149 to 152 atoms): 41 to 63 s each on one shared H100.", "checks of the proposed structures with the learned potential PET-MAD and D3(BJ), 3 runs (152 to 159 atoms): 57 to 512 s each on 8 vCPUs (AMD EPYC).", "r²SCAN+rVV10 relaxation in our DFT code, with the learned potential PET-MAD choosing the steps, 15 runs (112 to 152 atoms): 32 to 402 s each on 16 vCPUs (AMD EPYC, Intel Xeon).", "r²SCAN+rVV10 single point in our DFT code, with a search for lower electronic states, 20 runs (112 to 152 atoms): 43 to 381 s each on 16 vCPUs (AMD EPYC, Intel Xeon).", "r²SCAN+rVV10 relaxation of a molecule in our DFT code, with the learned potential PET-MAD choosing the steps (47 atoms): 85 s on 16 vCPUs (Intel Xeon).", "r²SCAN+rVV10 single point of a molecule in our DFT code, with a search for lower electronic states (47 atoms): 122 s on 16 vCPUs (Intel Xeon).", "search for the step's paths with the learned potential PET-MAD and D3(BJ) (152 atoms): 5,725 s on 16 vCPUs (AMD EPYC).", "searches for saddles and their ends with a learned potential, and not DFT, 3 runs (152 atoms): 24 to 403 s each on one shared H100.", "turning groups about their bonds, with no energies: 2 s on 4 vCPUs (AMD EPYC).", "r²SCAN+rVV10 relaxation of a molecule in our DFT code, with the learned potential PET-MAD choosing the steps (3 atoms): 12 s on 8 vCPUs (AMD EPYC).", "r²SCAN+rVV10 single point of a molecule in our DFT code, with a search for lower electronic states (3 atoms): 15 s on 8 vCPUs (AMD EPYC).", "r²SCAN+rVV10 search for saddles and their ends in our DFT code, with the learned potential PET-MAD choosing the steps (152 atoms): 5,679 s on 16 vCPUs (Intel Xeon).", "rev-vdW-DF2 single point in our DFT code, with a search for lower electronic states, 2 runs (149 to 152 atoms): 55 to 59 s each on 16 vCPUs (AMD EPYC).", "RPBE single point in our DFT code, with a search for lower electronic states, 2 runs (149 to 152 atoms): 33 to 36 s each on 16 vCPUs (AMD EPYC).", "HSE06-D3(BJ) single point in our DFT code, with a search for lower electronic states (152 atoms): 15 s on one H100.", "ωB97M-V single point in our DFT code, with a search for lower electronic states (152 atoms): 35 s on one H100.", "rev-vdW-DF2 single point of a molecule in our DFT code, with a search for lower electronic states (3 atoms): 11 s on 8 vCPUs (AMD EPYC).", "RPBE single point of a molecule in our DFT code, with a search for lower electronic states (3 atoms): 6 s on 8 vCPUs (AMD EPYC).", "HSE06-D3(BJ) single point of a molecule in our DFT code, with a search for lower electronic states (3 atoms): 12 s on 8 vCPUs (AMD EPYC).", "ωB97M-V single point of a molecule in our DFT code, with a search for lower electronic states (3 atoms): 34 s on 8 vCPUs (AMD EPYC).", "HSE06-D3(BJ) single point in our DFT code, with a search for lower electronic states (149 atoms): 191 s on 16 vCPUs (AMD EPYC).", "ωB97M-V single point in our DFT code, with a search for lower electronic states (149 atoms): 609 s on 16 vCPUs (AMD EPYC).", "rev-vdW-DF2 single points on 4 structures in our DFT code, with a search for lower electronic states (152 atoms): 245 s on 16 vCPUs (AMD EPYC).", "RPBE single points on 4 structures in our DFT code, with a search for lower electronic states (152 atoms): 238 s on 16 vCPUs (AMD EPYC).", "HSE06-D3(BJ) single points on 4 structures in our DFT code, with a search for lower electronic states (152 atoms): 67 s on one H100.", "ωB97M-V single points on 4 structures in our DFT code, with a search for lower electronic states (152 atoms): 193 s on one H100.", "r²SCAN+rVV10 force constants by finite differences in our DFT code, 5 runs (149 to 152 atoms): 542 to 1,187 s each on 16 vCPUs (AMD EPYC, Intel Xeon).", "r²SCAN+rVV10 force constants by finite differences in our DFT code (3 atoms): 35 s on 8 vCPUs (AMD EPYC)."]}